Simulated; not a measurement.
{"formula": "TbAl3(BO3)4", "space_group": "R32", "property": "orbital make-up of the electronic states", "method": {"name": "r²SCAN, with Löwdin's projections of the states", "program": "our DFT code", "known_error": "In our tests on 61 crystals, our DFT code and VASP agreed within 0.05 eV on a centre and 1 point on a share nine times in ten, but another choice of orbitals often changes a share by 10 to 60% of itself, and typically moves a centre by 0.1 eV, or by 0.3 for an early metal's d and 0.7 for a metal's p."}, "notes": ["Our DFT code projects the states on free atoms' orbitals, made orthogonal by Löwdin's method, and our own script averages over energy, so counts and shares are approximate.", "A shell's centre is the mean energy of the middle 80% of its filled states, over all its element's atoms, and its marks are the means around their 10% and 90% points. Its count includes its share of the bonds, so a formally empty shell has one too.", "What a shell has below the lowest energy that is counted, as in the 2s bands of N, O and F, is left out, so its count can be short.", "Energies are from the valence-band top, and states are counted down to −12 eV. A shell may have gaps between its marks, so its centre is a mean and needn't be a level. Weight in a distant band can pull a mark far out, and the centre too.", "The shares of the highest filled and the lowest empty state are means over any states that are degenerate with them. Those within 0.3 eV can differ, since a flatter band nearby can outweigh that state.", "The rest of the states lies in shells that aren't named, such as most elements' outer s, or in no orbital, as between the atoms. Most metals' empty p shells aren't projected on, so their neighbours' counts and shares take in part of that weight.", "The d shell of Tb is wide enough to take in part of the neighbours' states, so its weight in the filled states can be too high.", "The remaining notes are on the crystal's structure and ground state.", "Tb is calculated as trivalent, with its 4f electrons held in the core, so their moment and levels are left out. Its PAW file is pslibrary's, regenerated with an added f projector that was set by agreement with VASP.", "Tb's filled 4f level can really lie above the anions' bands, and narrow the gap greatly.", "The gap in r²SCAN is usually too narrow, unless a real 4f level lies inside it."], "structure": {"cell": {"a": 9.291, "c": 7.231}, "sites": [["Tb", "3a", 0, 0, 0], ["Al", "9d", 0.5558, 0, 0], ["B", "3b", 0, 0, 0.5], ["B", "9e", 0.4428, 0, 0.5], ["O", "9e", 0.5912, 0, 0.5], ["O", "9e", 0.8512, 0, 0.5], ["O", "18f", 0.0332, 0.2175, 0.1885]], "relaxed_in": "r²SCAN", "starting_structure": "a measured one from the Crystallography Open Database"}, "values": {"filled_shells": {"Tb 5d": {"electrons_per_atom": 1.1, "centre_eV": -3.14, "lower_mark_eV": -6.1, "upper_mark_eV": -1.2}, "Al 3p": {"electrons_per_atom": 0.7, "centre_eV": -4.48, "lower_mark_eV": -7.0, "upper_mark_eV": -1.8}, "B 2p": {"electrons_per_atom": 1.0, "centre_eV": -4.72, "lower_mark_eV": -6.5, "upper_mark_eV": -2.4}, "O 2p": {"electrons_per_atom": 5.0, "centre_eV": -2.97, "lower_mark_eV": -6.5, "upper_mark_eV": -0.6}}, "shares_within_0.3_eV_of_the_valence_band_top_percent": {"O 2p": 96, "B 2p": 1, "Tb 5d": 1, "the rest": 1}, "shares_within_0.3_eV_of_the_conduction_band_bottom_percent": {"Tb 5d": 73, "B 2p": 13, "O 2p": 9, "Al 3p": 1, "the rest": 4}, "shares_of_the_highest_filled_state_percent": {"O 2p": 96, "Tb 5d": 1, "B 2p": 1, "the rest": 1}, "shares_of_the_lowest_empty_state_percent": {"Tb 5d": 63, "B 2p": 21, "O 2p": 9, "Al 3p": 2, "the rest": 6}}, "ground_state": {"method": "r²SCAN", "program": "our DFT code", "energy_above_hull_meV_per_atom": 0, "magnetic_order_without_4f_moments": "none"}, "run_times": {"this_property": ["Our DFT code, r²SCAN single point with density of states (20 atoms, 5×5×5 k-mesh, 11×11×11 k-mesh for the density of states): 34 s on 16 vCPUs (AMD EPYC)."]}}